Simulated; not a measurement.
{"formula": "TlS", "space_group": "I4/mcm", "property": "relaxed structure and ground state", "method": {"name": "PBE", "program": "dft", "in_general": "The crystal is relaxed with density functional theory in a plane-wave PAW code, using PBE, a GGA functional, with spin. DFT starts from a learned potential's guess (PET-MAD or PET-OMat) where that lies near the starting structure, and from the starting structure too where the guess goes far. A few collinear magnetic orders are tried wherever a moment survives, and the relaxation keeps the starting symmetry unless such an order lowers it. All this is at 0 K, for perfectly ordered crystals, without zero-point energy, spin–orbit coupling, a Hubbard U or long-range dispersion forces.", "caveats": ["Spin–orbit coupling, which is left out, may narrow or close this gap. In our tests on 202 insulators with thallium, pooled over methods from PBE and r²SCAN to hybrids and G₀W₀, it took 0.15 eV off the gap in the median, and up to 1.0."]}, "values": {"volume_Å3_per_atom": 27.88, "density_g_per_cm3": 7.04, "formation_energy_eV_per_atom": -0.211, "band_gap_eV": 0.7, "least_direct_gap_eV": 1.05, "magnetic_order": "none"}, "structure": {"cell": {"a": 7.999, "c": 6.972}, "sites": [["Tl", "4a", 0, 0, 0.25], ["Tl", "4b", 0, 0.5, 0.25], ["S", "8h", 0.1702, 0.6702, 0]], "relaxed_in": "PBE", "starting_structure": "a measured one from the Crystallography Open Database", "before_relaxation": {"space_group": "I4/mcm", "cell": {"a": 7.786, "c": 6.8}, "sites": [["Tl", "4a", 0, 0, 0.25], ["Tl", "4b", 0, 0.5, 0.25], ["S", "8h", 0.179, 0.679, 0]]}}, "measured": ["Measured at an unlisted temperature: a = 7.786 Å and c = 6.800 Å (Hahn and Klingler, Zeitschrift für anorganische und allgemeine Chemie 260, 110, 1949; COD 1538054). The relaxed volume is 8.2% larger. In the measured cell, the relaxed fractional coordinates put every atom within 0.10 Å of its measured place."], "notes_on_the_results": {"notes": ["Relaxed TlS: space group I4/mcm, 8 atoms in the primitive cell, 27.88 Å³ per atom, 7.04 g/cm³", "Neighbours: Tl1 has 8 S at 3.44 Å and 2 Tl at 3.49 Å [TlS₈ square antiprism]. Tl2 has 4 S at 2.60 Å [TlS₄ tetrahedron, angles 96 to 117°]. S has 6 Tl (2 at 2.60 and 4 at 3.44 Å, the nearest two 84° apart).", "Formation energy: −0.211 eV per atom, from hcp Tl (space group P6_3/mmc) and orthorhombic S₈ (space group Fddd).", "Magnetism: no moments survive from a start with parallel spins.", "Band gap (PBE): 0.70 eV, indirect, from the zone-boundary point k = (1, 0, 0) to a point near k = (0.5, 0.5, 0.25). The least direct gap is 1.05 eV, at the zone-boundary point k = (1, 0, 0). Spin–orbit coupling, which is left out, may narrow or close this gap. In our tests on 202 insulators with thallium, pooled over methods from PBE and r²SCAN to hybrids and G₀W₀, it took 0.15 eV off the gap in the median, and up to 1.0. Here k is in the reciprocal axes of the conventional cell."]}, "run_times": {"this_calculation": ["PBE single point (8 atoms, 45 k-points, spin-polarised): 12 s on 4 vCPUs (Intel Xeon).", "PBE relaxation, 2 runs (8 atoms): 10 s (192 k-points, 2 steps) and 38 s (5×5×5 k-mesh, 8 steps) on 4 vCPUs (Intel Xeon).", "PBE single point with band energies, 2 runs (8 atoms, 5×5×5 k-mesh): 4 s (bands at 9 k-points) and 9 s (bands at 60 k-points) on 4 vCPUs (Intel Xeon).", "Together these used 4.9 vCPU-minutes."]}}